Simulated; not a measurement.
{"series": "A molecule breaks one of a surface atom's bonds (the proton's relay: none; the surface: Si(100)-(2×1), with one Cl on each dimer atom; the site: 1; the bond: to *SiCl (a dimer bond); the atom's end groups: Cl; the atom's bonds to the solid: 3; the dopant: P)", "what_changes": "the etchant", "about": "These values are gathered from the members' own records, and the series may have further members that aren't given here. A pair of members is compared in the methods that have both. The methods disagree on it if two put it in opposite orders, each by more than any stated margin, and it's otherwise too close to tell if one is within that margin. Signs are counted likewise. A percentage is null where the mean size is within the margin. Agreement between methods doesn't show that they're right.", "quantities": [{"quantity": "the adsorption energy, in eV", "methods_and_checks": ["Plane-wave PAW DFT on slabs in VASP 6.6.1, with no zero-point terms. A learned potential proposed the structures, r²SCAN+rVV10 converged them, and any other method is a single point on those. Where 17 saddles from the same search were set against experiments, mostly for small molecules on silicon and metals, r²SCAN+rVV10's energy from the gas was off by 0.38 eV on average (70% of their mean size), and too low in 16. Against seven measured activation energies of eliminations from silanes, halodisilanes and germanes in the gas, r²SCAN+rVV10 with zero-point terms was off by 0.18 eV on average (8%), and missed our mark on the changes between like reactions (0.28 eV off, or about 100% of their mean size). On those molecules ωB97M-V (7%) and CCSD(T) (5%) met our marks. The highest step of one atom's removal didn't predict the measured activation energies of eight whole etches of Si and SiO₂, and missed our mark. Three of those, all by halogens or their atoms, had a stage for which no path to a stable product was found, and the other five were off by 0.8 eV on average (about 80%). These checks, and any counts of repeated searches, are from calculations in our DFT code, another code. The quickest 26 of 28 steps that were searched afresh in both codes had the same sort of outcome, though in one a search found only a part of the path. Their r²SCAN+rVV10 barriers and other energies differed by a mean 0.018 eV (under 2%), and by at most 0.05 eV but for two reaction energies (0.13 and 0.28 eV), whose searches probably found different products. The other 2 weren't compared. RPBE has no dispersion term, so can put a state that dispersion binds, as it does a large adsorbed molecule, far too high. The methods' agreement is therefore also counted without it."], "members": [{"member": "Cl₂", "note": "Its own record lists a doubt. A search for the etchant's first reaction there has a record of its own.", "r²SCAN+rVV10": -0.19, "HSE06-D3(BJ)": -0.21, "rev-vdW-DF2": -0.18, "RPBE": 0.12}, {"member": "HCl", "note": "Its own record lists a doubt.", "r²SCAN+rVV10": -0.15, "HSE06-D3(BJ)": -0.16, "rev-vdW-DF2": -0.14, "RPBE": 0.04}], "agreement": {"margin": 0.03, "all methods but RPBE": {"on_each_member's_sign": {"agree": 2, "disagree": 0}, "on_each_pair's_order": {"agree": 1, "disagree": 0}}, "all methods": {"on_each_member's_sign": {"agree": 0, "disagree": 2}, "on_each_pair's_order": {"agree": 0, "disagree": 1}}, "HSE06-D3(BJ) against r²SCAN+rVV10": {"on_each_member's_sign": {"agree": 2, "disagree": 0}, "on_each_pair's_order": {"agree": 1, "disagree": 0}, "mean_difference": -0.015, "mean_absolute_difference_as_percent_of_the_mean_size": 8.8, "mean_absolute_difference_in_changes_between_members_as_percent_of_their_mean_size": 25.0}, "rev-vdW-DF2 against r²SCAN+rVV10": {"on_each_member's_sign": {"agree": 2, "disagree": 0}, "on_each_pair's_order": {"agree": 1, "disagree": 0}, "mean_difference": 0.01, "mean_absolute_difference_as_percent_of_the_mean_size": 5.9, "mean_absolute_difference_in_changes_between_members_as_percent_of_their_mean_size": 0.0}, "RPBE against r²SCAN+rVV10": {"on_each_member's_sign": {"agree": 0, "disagree": 2}, "on_each_pair's_order": {"agree": 0, "disagree": 1}, "mean_difference": 0.25, "mean_absolute_difference_as_percent_of_the_mean_size": 147.1, "mean_absolute_difference_in_changes_between_members_as_percent_of_their_mean_size": 300.0}}}, {"quantity": "the reaction energy, in eV", "methods_and_checks": ["Plane-wave PAW DFT on slabs in VASP 6.6.1, with no zero-point terms. A learned potential proposed the structures, r²SCAN+rVV10 converged them, and any other method is a single point on those. Where 17 saddles from the same search were set against experiments, mostly for small molecules on silicon and metals, r²SCAN+rVV10's energy from the gas was off by 0.38 eV on average (70% of their mean size), and too low in 16. Against seven measured activation energies of eliminations from silanes, halodisilanes and germanes in the gas, r²SCAN+rVV10 with zero-point terms was off by 0.18 eV on average (8%), and missed our mark on the changes between like reactions (0.28 eV off, or about 100% of their mean size). On those molecules ωB97M-V (7%) and CCSD(T) (5%) met our marks. The highest step of one atom's removal didn't predict the measured activation energies of eight whole etches of Si and SiO₂, and missed our mark. Three of those, all by halogens or their atoms, had a stage for which no path to a stable product was found, and the other five were off by 0.8 eV on average (about 80%). These checks, and any counts of repeated searches, are from calculations in our DFT code, another code. The quickest 26 of 28 steps that were searched afresh in both codes had the same sort of outcome, though in one a search found only a part of the path. Their r²SCAN+rVV10 barriers and other energies differed by a mean 0.018 eV (under 2%), and by at most 0.05 eV but for two reaction energies (0.13 and 0.28 eV), whose searches probably found different products. The other 2 weren't compared. RPBE has no dispersion term, so can put a state that dispersion binds, as it does a large adsorbed molecule, far too high. The methods' agreement is therefore also counted without it."], "members": [{"member": "Cl₂", "note": "Its own record lists a doubt. A search for the etchant's first reaction there has a record of its own.", "r²SCAN+rVV10": -1.6, "HSE06-D3(BJ)": -1.5, "rev-vdW-DF2": -1.53, "RPBE": -0.05}, {"member": "HCl", "note": "Its own record lists a doubt. It's to the lowest product found. The path's own is -0.02 eV in r²SCAN+rVV10. ", "r²SCAN+rVV10": -0.25, "HSE06-D3(BJ)": -0.22, "rev-vdW-DF2": -0.2, "RPBE": 0.78}], "agreement": {"margin": 0.03, "all methods but RPBE": {"on_each_member's_sign": {"agree": 2, "disagree": 0}, "on_each_pair's_order": {"agree": 1, "disagree": 0}}, "all methods": {"on_each_member's_sign": {"agree": 1, "disagree": 1}, "on_each_pair's_order": {"agree": 1, "disagree": 0}}, "HSE06-D3(BJ) against r²SCAN+rVV10": {"on_each_member's_sign": {"agree": 2, "disagree": 0}, "on_each_pair's_order": {"agree": 1, "disagree": 0}, "mean_difference": 0.065, "mean_absolute_difference_as_percent_of_the_mean_size": 7.0, "mean_absolute_difference_in_changes_between_members_as_percent_of_their_mean_size": 5.2}, "rev-vdW-DF2 against r²SCAN+rVV10": {"on_each_member's_sign": {"agree": 2, "disagree": 0}, "on_each_pair's_order": {"agree": 1, "disagree": 0}, "mean_difference": 0.06, "mean_absolute_difference_as_percent_of_the_mean_size": 6.5, "mean_absolute_difference_in_changes_between_members_as_percent_of_their_mean_size": 1.5}, "RPBE against r²SCAN+rVV10": {"on_each_member's_sign": {"agree": 1, "disagree": 1}, "on_each_pair's_order": {"agree": 1, "disagree": 0}, "mean_difference": 1.29, "mean_absolute_difference_as_percent_of_the_mean_size": 139.5, "mean_absolute_difference_in_changes_between_members_as_percent_of_their_mean_size": 38.5}}}]}